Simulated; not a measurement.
{"formula": "MnNi3Rh4", "space_group": "Pmma", "property": "magnetic ground state among collinear orders", "method": {"name": "r²SCAN", "program": "dft", "known_error": "On metals of V to Ni other than oxides and halides in our tests, it told rightly whether a magnet has a net moment or is an antiferromagnet in 82 of 96, made strong magnets' net moments 14% too large on average, and gave moments to 13 of 22 that have no magnetic order. Its competing phases and elements may have used any of our builds. Put on one zero, their energies agreed within 0.13 meV per atom in nine of ten, but about one magnetic run in fifty ended in another state."}, "notes": ["The moments are spins alone, and a site's is that within a sphere whose radius is about 0.4 of its atom's shortest bond.", "A label such as Ni1 counts that element's sites, in the structure's order.", "Moments that are too large can reverse the polarisation's sign, as they do in iron.", "In our tests r²SCAN made most magnetic metals' net moments too large, a few by over half. A weak moment can be several times too large, and even a large one may not be real."], "caution": "Some of these results are doubtful; see the notes after them.", "structure": {"cell": {"a": 8.528, "b": 5.337, "c": 4.469}, "sites": [["Mn", "2a", 0, 0, 0], ["Ni", "2b", 0, 0.5, 0], ["Ni", "2e", 0.25, 0, 0.3548], ["Ni", "2f", 0.25, 0.5, 0.3416], ["Rh", "4h", 0, 0.2533, 0.5], ["Rh", "4k", 0.25, 0.2528, 0.8564]], "relaxed_in": "r²SCAN", "starting_structure": "a calculated one from the Alexandria database"}, "values": {"magnetic_order": "ferrimagnetic", "kind_of_order_is_decided_in_this_method": true, "net_moment_μB_per_formula_unit": 5.13, "magnetisation_T": 0.59, "site_moments_μB": {"Mn": [3.67, -3.62], "Ni1": 0.92, "Ni2": 0.92, "Ni3": 0.95, "Rh1": 0.69, "Rh2": 0.6}, "spin_polarisation_at_fermi_level_percent": -43, "list_of_orders": [{"order": "the ground state's order (spins opposed in all of the Mn–Mn pairs at 4.26 Å, all at 4.50 Å and all at 5.33 Å)", "energy_meV_per_magnetic_atom": -23}, {"order": "parallel spins on Mn with Ni1, Ni2, Ni3, Rh1 and Rh2 opposed", "energy_meV_per_magnetic_atom": -9.8}, {"order": "parallel spins", "energy_meV_per_magnetic_atom": 0}, {"order": "spins opposed in half of the Mn–Mn pairs at 4.26 Å, all at 4.50 Å and none at 5.33 Å", "energy_meV_per_magnetic_atom": 4.7}]}, "ground_state": {"method": "r²SCAN", "program": "dft", "energy_above_hull_meV_per_atom": 59}, "notes_on_the_results": {"notes": ["By their coarse meshes of k-points, the list's energies can be several meV off.", "The polarisation is averaged over about 0.1 eV, and is negative since it favours the minority spin.", "Spins are parallel out to 2.62 Å, and opposed in half of the Mn–Ni2 pairs at 2.66 Å and in half of the Mn–Ni1 pairs at 2.67 Å.", "This is the lowest state found from 13 collinear starts. The list's distances and energies, per Mn or Ni atom, are from rougher runs with fewer k-points, on the structure relaxed from parallel spins. With the two compared states relaxed and with the full k-points, this state lies 6.8 meV per Mn or Ni atom below the state whose large Mn spins are parallel. The list leaves out further states, from +6.3 up.", "In its magnetic order, a distortion shifts atoms by up to 0.04 Å, which is averaged out in the structure that is given."]}}